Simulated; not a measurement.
{"formula": "TeSeO", "space_group": "P2_1/m", "property": "lattice thermal conductivity", "of": {"temperature_K": 300}, "method": {"name": "harmonic phonons by finite displacements in r²SCAN+rVV10", "program": "Our DFT code for the forces and phonopy 4.13 for the interpolation, with our own scripts for the force constants and sums", "known_error": "In our tests of r²SCAN, 11 of 136 crystals with a measured structure had an imaginary mode, and in 7 crystals whose lowest mode was at 20i to 73i cm⁻¹, VASP's lay within 9 cm⁻¹ of it."}, "notes": ["The values leave out spin–orbit coupling.", "The remaining notes are on the crystal's structure and ground state.", "The gap in r²SCAN+rVV10 is typically 20 to 30% too narrow, by our tests."], "values": {"conductivity_W_per_m_K": null}, "structure": {"cell": {"a": 4.264, "b": 3.704, "c": 7.868, "beta": 96.28}, "sites": [["Te", "2e", 0.0633, 0.25, 0.3232], ["Se", "2e", 0.2778, 0.25, 0.8499], ["O", "2e", 0.7828, 0.25, 0.4998]], "relaxed_in": "r²SCAN+rVV10", "starting_structure": "a calculated one from the Alexandria database"}, "ground_state": {"method": "r²SCAN+rVV10", "program": "our DFT code", "energy_above_hull_meV_per_atom": 82, "magnetic_order": "none"}, "notes_on_the_results": {"notes": ["No conductivity was calculated, since the Boltzmann equation needs every phonon to be real.", "There are imaginary modes at 4 of the 8 wavevectors that were calculated. The lowest calculated mode is 36i cm⁻¹ at Γ. It has 43% of its kinetic energy on O, 36% on Te and 21% on Se, and moves the atoms mostly along b. O moves furthest. So the crystal would distort at 0 K, unless zero-point motion prevents it. Heat can make such a structure stable, which harmonic phonons can't show."]}, "run_times": {"this_property": ["Our DFT code, r²SCAN+rVV10 single point, 13 runs (6 atoms, 192 k-points): 15 to 20 s each on 4 vCPUs (AMD EPYC), summing to 4.0 min.", "Our DFT code, r²SCAN+rVV10 single point, 38 runs (12 atoms, 96 k-points): 10 to 24 s each on 16 vCPUs (AMD EPYC), summing to 8.9 min.", "Our DFT code, r²SCAN DFPT permittivity and Born charges with their ground state (6 atoms, 140 k-points, 400-point k-mesh for the density and further k-points of its own for the field's response): 34 s on 16 vCPUs (AMD EPYC).", "phonopy, phonon spectrum and thermal properties from given force constants (6 atoms): 2 s on 4 vCPUs (Intel Xeon).", "phonopy, phonon density of states from given force constants (6 atoms): 2 s on 4 vCPUs (Intel Xeon).", "Together these used 2.8 vCPU-hours."]}}